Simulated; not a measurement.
{"formula": "Sc7AsS5", "space_group": "Cmcm", "property": "relaxed structure and formation energy", "method": {"name": "r²SCAN", "program": "dft", "known_error": "On compounds other than oxides and halides in our tests, it missed measured formation enthalpies by 0.06 eV per atom and volumes by 1.6% on average. Its competing phases and elements may have used any of our builds. Put on one zero, their energies agreed within 0.13 meV per atom in nine of ten, but about one magnetic run in fifty ended in another state."}, "notes": ["A learned potential took the relaxation's first steps, and DFT finished it. No distortion of lower symmetry was looked for, except any that an order of spins or orbitals brings, so the crystal may be unstable against one.", "The hull is built from a list of measured and predicted phases of these elements, in the same method. Most of those were relaxed by a learned potential and then loosely by DFT, which in a few left the potential's cell as it was.", "In our tests the cohesive energies of 22 transition metals missed by 0.4 eV per atom on average, and a compound carries its elements' errors in proportion.", "The states at the Fermi level are averaged over about 0.1 eV.", "A label such as Sc1 counts that element's sites, in the structure's order.", "The formation energy is relative to hcp Sc (ferromagnetic in r²SCAN, unlike the real metal; the moments lower that metal by about 40 meV per Sc atom), black As (not its usual form) and orthorhombic S₈.", "Our list of phases has no other structure of this formula, so none was compared."], "caution": "Some of these results are doubtful; see the notes after them.", "structure": {"cell": {"a": 3.677, "b": 12.081, "c": 21.569}, "sites": [["Sc", "4c", 0, 0.4693, 0.25], ["Sc", "8f", 0, 0.0937, 0.6166], ["Sc", "8f", 0, 0.1853, 0.1782], ["Sc", "8f", 0, 0.3609, 0.5377], ["As", "4c", 0, 0.8072, 0.25], ["S", "4a", 0, 0, 0], ["S", "8f", 0, 0.2764, 0.0725], ["S", "8f", 0, 0.4511, 0.6436]], "relaxed_in": "r²SCAN", "before_relaxation": {"source": "a calculated one from the Alexandria database", "space_group": "Cmcm", "cell": {"a": 3.683, "b": 12.085, "c": 21.651}, "sites": [["Sc", "4c", 0, 0.4694, 0.25], ["Sc", "8f", 0, 0.0924, 0.6162], ["Sc", "8f", 0, 0.1854, 0.1777], ["Sc", "8f", 0, 0.3616, 0.5377], ["As", "4c", 0, 0.8065, 0.25], ["S", "4a", 0, 0, 0], ["S", "8f", 0, 0.2767, 0.0723], ["S", "8f", 0, 0.4506, 0.6438]]}}, "values": {"formation_energy_eV_per_atom": -1.88, "energy_above_hull_meV_per_atom": 9, "cohesive_energy_eV_per_atom": 5.41, "band_gap_eV": 0.0, "states_at_fermi_level_per_eV_per_atom": 0.5, "unenhanced_sommerfeld_coefficient_mJ_per_K2_per_mol_of_atoms": 1.19, "density_g_per_cm3": 3.81, "volume_Å3_per_atom": 18.43, "magnetic_order": "ferromagnetic", "kind_of_order_is_decided_in_this_method": false, "net_moment_μB_per_formula_unit": 0.65, "dimensions_of_bonding": 3, "is_polar": false, "nearest_neighbours_Å": {"Sc–S": 2.49, "Sc–As": 2.69}, "neighbours": {"Sc1": "2 S at 2.49 Å, 2 As at 2.69 Å and 12 Sc at 3.50 to 3.76 Å", "Sc2": "5 S (2 at 2.59, 2 at 2.60 and 1 at 2.76 Å), 1 As at 3.12 Å and 12 Sc at 3.50 to 3.84 Å [ScS₅As octahedron, angles 85 to 96°]", "Sc3": "3 S (1 at 2.53 and 2 at 2.58 Å), 2 As at 2.82 Å and 11 Sc (1 at 3.10 and 10 at 3.50 to 3.76 Å)", "Sc4": "6 S at 2.53 to 2.62 Å and 12 Sc at 3.59 to 3.84 Å [ScS₆ octahedron]", "As": "8 Sc (2 at 2.69, 4 at 2.82 and 2 at 3.12 Å)", "S1": "6 Sc (4 at 2.62 and 2 at 2.76 Å)", "S2 and S3": "6 Sc at 2.49 to 2.60 Å"}, "lowest_mixture_of_other_formulas": [{"formula": "ScS", "space_group": "P6_3/mmc", "share_of_atoms": 0.769, "formation_energy_eV_per_atom": -2.123, "structure_is_by_analogy": true}, {"formula": "Sc7As3", "space_group": "I4/mcm", "share_of_atoms": 0.128, "formation_energy_eV_per_atom": -0.996, "structure_is_from": "the Materials Project"}, {"formula": "Sc5As3", "space_group": "Pnma", "share_of_atoms": 0.103, "formation_energy_eV_per_atom": -1.244, "structure_is_from": "the Materials Project"}], "energy_above_that_mixture_meV_per_atom": 9}, "notes_on_the_results": {"notes": ["Through its 0 to 2 As and 2 to 6 S, each Sc shares edges with 6 to 12 Sc, and corners with 6 to 12 Sc (Sc–S/As–Sc 86 to 180°).", "The magnetic order is undecided, since a rougher run with opposed spins, which are slight within the atomic spheres, ended near or below parallel spins and wasn't followed up. DFT often gives a metal weak moments that the real one lacks, so this one's may not be real."]}, "run_times": {"relaxation_and_ground_state": ["The learned potential PET-MAD, first guess at the structure, which DFT may not use (26 atoms): 16 s on 4 vCPUs (Intel Xeon).", "r²SCAN single point, 11 runs (26 atoms): from 28 s (80 k-points, light settings) to 4.2 min (216 k-points) on 4 vCPUs, summing to 20 min.", "r²SCAN single point (26 atoms, 80 k-points, spin-polarised, light settings): 60 s on 16 vCPUs (AMD EPYC).", "r²SCAN single point (26 atoms, 80 k-points, spin-polarised, light settings): 4 s on one H100 GPU.", "r²SCAN relaxation, 2 runs (26 atoms, 80 k-points): 17 s (4 steps) and 96 s (spin-polarised, 5 steps) on 16 vCPUs.", "r²SCAN relaxation (26 atoms, 216 k-points, 4 steps): 4 s on one H100 GPU.", "r²SCAN single point (52 atoms, 48 k-points, spin-polarised, light settings): 19 s on one H100 GPU.", "r²SCAN single point with band energies (26 atoms, 216 k-points, bands at 101 k-points, spin-polarised): 59 s on 16 vCPUs (AMD EPYC).", "Together these used 2.4 vCPU-hours and 26 s of an H100."]}}